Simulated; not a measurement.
{"formula": "Mg3As2", "space_group": "Ia-3", "property": "phonon spectrum", "method": {"name": "harmonic phonons by finite displacements in r²SCAN", "program": "The DFT code for the forces and phonopy 4.13 for the interpolation, with our own scripts for the force constants and sums", "known_error": "In our tests of r²SCAN on insulators without moments, the highest optical frequency at Γ, without any longitudinal shift, was typically 1.3% from the measured one (91 crystals) and the entropy at 298 K 1.2% (62), with nine in ten within about 6 and 4%, but one soft polar mode was 30% too low."}, "notes": ["The force constants are from frozen waves at 2 distinct wavevectors, on a superlattice that is at least 12 Å across.", "The LO–TO splitting is from Born charges and ε∞ found by perturbation theory with r²SCAN.", "The sums over the modes are given whether or not the crystal survives to each temperature, and leave out anharmonicity and thermal expansion.", "An instability between the calculated wavevectors could be missed, as could a weak one to a uniform strain.", "The Debye temperature is that of a Debye spectrum with the same mean frequency, and can lie far from the usual one, which rests on the sound waves.", "The dispersion's lines are in the reciprocal axes of the conventional cell, and run from Γ up to the wave that doubles the primitive cell. A point with * is interpolated, which is least sure for the lowest branches, and can make a real mode imaginary. At ζ = 0 the longitudinal modes have their shift for that direction. Only the lowest and the highest modes are listed, and … stands for the rest.", "The remaining notes are on the crystal's structure and ground state.", "The gap in r²SCAN is typically 20 to 30% too narrow, by our tests."], "structure": {"cell": {"a": 12.362}, "sites": [["Mg", "48e", 0.105, 0.1357, 0.6295], ["As", "8a", 0, 0, 0], ["As", "24d", 0.2722, 0, 0.25]], "relaxed_in": "r²SCAN", "starting_structure": "a calculated one from the Materials Project"}, "values": {"has_imaginary_modes": false, "highest_frequency_cm-1": 337, "optical_frequencies_at_gamma_cm-1": [68, 71, 71, 71, 83, 83, 83, 88, 88, 90, 90, 90, 93, 93, 93, 112, 112, 112, 116, 117, 117, 117, 120, 120, 120, 120, 120, 123, 123, 123, 136, 144, 144, 144, 153, 153, 153, 158, 158, 161, 161, 161, 182, 182, 182, 185, 185, 185, 188, 190, 190, 191, 191, 191, 192, 192, 192, 203, 203, 203, 209, 209, 209, 215, 215, 215, 221, 221, 221, 227, 227, 227, 236, 236, 236, 238, 238, 238, 241, 241, 241, 244, 244, 255, 255, 255, 258, 258, 262, 262, 262, 267, 271, 277, 277, 277, 285, 286, 286, 286, 290, 290, 290, 300, 300, 300, 314, 314, 314, 326, 326, 331, 332, 332, 332, 335, 335], "frequencies_at_zone_boundary_cm-1": {"H": [61, 61, 61, 63, 63, 65, 65, 65, 81, 81, 81, 81, 82, 83, 83, 86, 86, 86, 89, 89, 102, 118, 119, 119, 119, 125, 125, 125, 133, 133, 133, 134, 134, 134, 144, 144, 144, 145, 145, 145, 152, 152, 153, 153, 173, 173, 173, 180, 189, 189, 189, 189, 189, 189, 195, 195, 195, 201, 208, 208, 208, 208, 208, 210, 210, 210, 210, 212, 212, 218, 218, 218, 225, 225, 227, 227, 227, 234, 237, 237, 237, 241, 241, 247, 247, 247, 252, 252, 252, 264, 264, 264, 269, 275, 279, 279, 289, 289, 289, 292, 292, 292, 293, 293, 297, 297, 297, 312, 312, 312, 312, 312, 312, 316, 325, 325, 325, 337, 337, 337]}, "dispersion_cm-1": {"(ζ, 0, 0)": {"ζ = 0": [0, 0, 0, 68, 71, 71, 71, 83, 83, 83, 88, 88, 90, 90, 90, 93, 93, 93, 112, 112, 113, 116, 117, 117, 117, 120, 120, 120, 120, 120, "…", 326, 326, 327, 331, 332, 332, 332, 335, 335], "ζ = 1/2*": [41, 42, 65, 67, 69, 72, 73, 74, 78, 80, 80, 81, 82, 85, 91, "…", 329, 329, 333, 335, 335], "ζ = 1": [61, 61, 61, 63, 63, 65, 65, 65, 81, 81, 81, 81, 82, 83, 83, 86, 86, 86, 89, 89, 102, 118, 119, 119, 119, 125, 125, 125, 133, 133, 133, 134, 134, 134, "…", 312, 312, 312, 312, 312, 312, 316, 325, 325, 325, 337, 337, 337]}, "(ζ, ζ, 0)": {"ζ = 0": [0, 0, 0, 68, 71, 71, 71, 83, 83, 83, 88, 88, 90, 90, 90, 93, 93, 93, 112, 112, 113, 116, 117, 117, 117, 120, 120, 120, 120, 120, "…", 326, 326, 327, 331, 332, 332, 332, 335, 335], "ζ = 1/4*": [28, 31, 50, 65, 70, 71, 71, 78, 80, 82, 84, 85, 88, 89, 91, "…", 330, 331, 332, 334, 334], "ζ = 1/2*": [50, 50, 60, 60, 67, 67, 75, 75, 76, 76, 83, 83, 86, 86, 93, 93, 98, 98, 103, 103, 104, 104, 111, 111, 112, 112, 118, 118, 121, 121, "…", 315, 315, 322, 322, 324, 324, 328, 328, 334, 334]}, "(ζ, ζ, ζ)": {"ζ = 0": [0, 0, 0, 68, 71, 71, 71, 83, 83, 83, 88, 88, 90, 90, 90, 93, 93, 93, 112, 112, 113, 116, 117, 117, 117, 120, 120, 120, 120, 120, "…", 326, 326, 327, 331, 332, 332, 332, 335, 335], "ζ = 1/2*": [56, 56, 56, 56, 57, 57, 57, 57, 84, 84, 84, 84, 94, 94, 94, 94, 104, 104, 104, 104, 108, 108, 108, 108, 121, 121, 121, 121, 127, 127, 127, 127, 127, 127, 127, 127, 151, 151, 151, 151, 162, 162, 162, 162, 166, 166, 166, 166, 187, 187, 187, 187, 193, 193, 193, 193, 198, 198, 198, 198, "…", 292, 292, 292, 292, 299, 299, 299, 299, 312, 312, 312, 312, 322, 322, 322, 322, 331, 331, 331, 331], "ζ = 1": [61, 61, 61, 63, 63, 65, 65, 65, 81, 81, 81, 81, 82, 83, 83, 86, 86, 86, 89, 89, 102, 118, 119, 119, 119, 125, 125, 125, 133, 133, 133, 134, 134, 134, "…", 312, 312, 312, 312, 312, 312, 316, 325, 325, 325, 337, 337, 337]}}, "density_of_states": {"bin_width_cm-1": 20, "percent_of_modes": [0, 0, 2, 6, 8, 7, 7, 5, 6, 9, 11, 8, 7, 5, 9, 5, 6]}, "mean_frequency_cm-1": 197, "mean_frequency_by_element_cm-1": {"Mg": 228, "As": 150}, "debye_temperature_of_the_mean_frequency_K": 378, "widest_gap_cm-1": 0, "zero_point_energy_meV_per_atom": 36.6, "vibrational_free_energy_meV_per_atom": {"50 K": 36, "100 K": 33, "200 K": 18, "298 K": -9, "600 K": -131, "1000 K": -352}, "vibrational_entropy_J_per_K_mol_atoms": {"50 K": 2.5, "100 K": 8.9, "200 K": 21.1, "298 K": 29.9, "600 K": 46.5, "1000 K": 59.1}, "isochoric_heat_capacity_J_per_K_mol_atoms": {"50 K": 5.4, "100 K": 13.6, "200 K": 20.8, "298 K": 22.9, "600 K": 24.4, "1000 K": 24.8}, "isochoric_specific_heat_at_298_K_J_per_g_K": 0.514, "mean_on_site_force_constant_N_per_m": {"Mg": 82, "As": 122}, "rms_displacement_along_one_axis_at_298_K_Å": {"Mg": 0.107, "As": 0.094}, "rms_displacement_along_one_axis_at_0_K_Å": {"Mg": 0.06, "As": 0.043}}, "ground_state": {"method": "r²SCAN", "program": "dft", "energy_above_hull_meV_per_atom": 0, "magnetic_order": "none"}, "notes_on_the_results": {"notes": ["The optical frequencies at Γ are without the shift of the longitudinal modes, which takes none above the highest.", "The zone's boundary is listed only where a wave doubles the cell. The softest mode there has 72% of its kinetic energy on As and 28% on Mg. As moves furthest.", "The spectrum has no gap wider than 6 cm⁻¹."]}, "run_times": {"this_property": ["r²SCAN single point (40 atoms, 32 k-points): 41 s on 4 vCPUs (AMD EPYC).", "r²SCAN single point, 18 runs: from 31 s (40 atoms, 32 k-points) to 1.7 min (80 atoms, 16 k-points) on 16 vCPUs (AMD EPYC), summing to 16 min.", "r²SCAN DFPT permittivity and Born charges with their ground state (40 atoms, 3×3×3 k-mesh, further k-points of its own for the field's response): 42 s on 16 vCPUs (AMD EPYC).", "phonopy, phonon spectrum and thermal properties from given force constants (40 atoms): 5 s on 4 vCPUs (AMD EPYC).", "phonopy, phonon density of states from given force constants (40 atoms): 2 s on 4 vCPUs (AMD EPYC).", "phonopy, phonon dispersion from given force constants (40 atoms): 2 s on 4 vCPUs (AMD EPYC).", "Together these used 4.5 vCPU-hours."]}}